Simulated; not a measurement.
{"formula": "AlH7B2P2O13", "space_group": "C2/c", "property": "electric field gradients and quadrupole couplings", "method": {"name": "r²SCAN", "program": "dft", "known_error": "In our tests on 74 crystals, 83 quadrupole couplings of various elements lay typically 10% from the measured ones, and within 25% four times in five, though small ones can be far off."}, "notes": ["The gradients are for atoms at rest. Vzz is the tensor's principal value of largest size. A coupling is the size of eQVzz/h, for the isotope's tabulated quadrupole moment Q (Stone, IAEA, INDC(NDS)-0833, 2021). A site's number counts its element's sites in the structure's order.", "Our tests had no ²H. Where water or a CH₃, NH₃ or NH₄ group turns, a measured coupling is an average, and can be far smaller.", "The remaining notes are on the crystal's structure and ground state.", "The gap in r²SCAN is typically 20 to 30% too narrow, by our tests."], "caution": "Some of these results are doubtful; see the notes after them.", "values": {"sites": {"Al": {"Vzz_1e21_V_per_m2": -1.01, "asymmetry": 0.31, "Vzz_axis": "at 15° to its shortest bond (to O)", "isotope": "27Al", "quadrupole_coupling_size_MHz": 3.57, "highest_NQR_line_MHz": 1.05}, "H1": {"Vzz_1e21_V_per_m2": -0.3, "asymmetry": 0.37, "isotope": "2H", "quadrupole_coupling_size_MHz": 0.021, "highest_NQR_line_MHz": 0.017}, "H2": {"Vzz_1e21_V_per_m2": 4.29, "asymmetry": 0.1, "isotope": "2H", "quadrupole_coupling_size_MHz": 0.296, "highest_NQR_line_MHz": 0.23}, "H3": {"Vzz_1e21_V_per_m2": 3.57, "asymmetry": 0.1, "isotope": "2H", "quadrupole_coupling_size_MHz": 0.246, "highest_NQR_line_MHz": 0.191}, "H4": {"Vzz_1e21_V_per_m2": 3.13, "asymmetry": 0.15, "isotope": "2H", "quadrupole_coupling_size_MHz": 0.216, "highest_NQR_line_MHz": 0.17}, "B": {"Vzz_1e21_V_per_m2": -0.19, "asymmetry": 0.54, "isotope": "11B", "quadrupole_coupling_size_MHz": 0.186, "highest_NQR_line_MHz": 0.098}, "P": {"Vzz_1e21_V_per_m2": -2.64, "asymmetry": 0.67}, "O1": {"Vzz_1e21_V_per_m2": -15.1, "asymmetry": 0.81, "isotope": "17O", "quadrupole_coupling_size_MHz": 9.32, "highest_NQR_line_MHz": 2.54}, "O2": {"Vzz_1e21_V_per_m2": -11.3, "asymmetry": 0.76, "isotope": "17O", "quadrupole_coupling_size_MHz": 7.01, "highest_NQR_line_MHz": 1.93}, "O3": {"Vzz_1e21_V_per_m2": 12.1, "asymmetry": 0.4, "isotope": "17O", "quadrupole_coupling_size_MHz": 7.5, "highest_NQR_line_MHz": 2.18}, "O4": {"Vzz_1e21_V_per_m2": 12.1, "asymmetry": 0.46, "isotope": "17O", "quadrupole_coupling_size_MHz": 7.49, "highest_NQR_line_MHz": 2.16}, "O5": {"Vzz_1e21_V_per_m2": 9.65, "asymmetry": 0.39, "isotope": "17O", "quadrupole_coupling_size_MHz": 5.97, "highest_NQR_line_MHz": 1.74}, "O6": {"Vzz_1e21_V_per_m2": -13.5, "asymmetry": 0.59, "isotope": "17O", "quadrupole_coupling_size_MHz": 8.33, "highest_NQR_line_MHz": 2.36}, "O7": {"Vzz_1e21_V_per_m2": 9.93, "asymmetry": 0.17, "isotope": "17O", "quadrupole_coupling_size_MHz": 6.15, "highest_NQR_line_MHz": 1.83}}}, "structure": {"cell": {"a": 19.118, "b": 6.637, "c": 6.894, "beta": 94.84}, "sites": [["Al", "4c", 0.25, 0.25, 0], ["H", "4e", 0, 0.1854, 0.25], ["H", "8f", 0.0194, 0.2836, 0.8538], ["H", "8f", 0.0539, -0.0188, 0.6575], ["H", "8f", 0.183, 0.0263, 0.2012], ["B", "8f", 0.1179, 0.2649, 0.2351], ["P", "8f", 0.1643, 0.3706, 0.6065], ["O", "4e", 0, 0.8022, 0.25], ["O", "8f", 0.051, 0.1659, 0.1592], ["O", "8f", 0.1106, 0.4742, 0.1768], ["O", "8f", 0.1227, 0.2419, 0.4486], ["O", "8f", 0.1868, 0.2253, 0.7705], ["O", "8f", 0.1766, 0.1657, 0.1531], ["O", "8f", 0.2243, 0.4828, 0.5255]], "relaxed_in": "r²SCAN", "starting_structure": "a calculated one from the Open Quantum Materials Database"}, "ground_state": {"method": "r²SCAN", "program": "dft", "energy_above_hull_meV_per_atom": 7, "magnetic_order": "none"}, "notes_on_the_results": {"notes": ["By Löwdin's projections, Al's p orbital along the axis of Vzz holds 0.41 electrons, and the two across it 0.41 each on average. These counts move charge from anions to cations, so they compare only between sites with like neighbours, and to about 0.03 electron. In our tests an imbalance of under 0.2 electron followed the gradient poorly.", "Where the asymmetry is near 1, Vzz's sign and axis say little.", "The remaining notes are on the crystal's structure and ground state.", "The crystal's relaxation moved far from the starting structure."]}, "run_times": {"this_property": ["r²SCAN single point with electric field gradients (50 atoms, 100 k-points): 12 s on 16 vCPUs (Intel Xeon).", "r²SCAN single point (50 atoms, 100 k-points): 19 s on 16 vCPUs (Intel Xeon).", "Together these used 8.3 vCPU-minutes."]}}